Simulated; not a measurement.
{"subject": "Diffusion of Re along the coincidence interface of Cu(111) with N-terminated TiN(111)", "series": ["Solutes and the host's own atoms diffusing along the coincidence interface of Cu(111) with N-terminated TiN(111), in which the moving element changes", "Diffusion of Re along interfaces of Cu (fcc), in which the liner or cap changes"], "method": "Plane-wave PAW r²SCAN, at a cutoff of 510 eV, with no spin–orbit coupling, zero-point energy, tunnelling or entropy. The periodic cell has 147 sites and one defect, 8.8 Å from its images. Its size is fixed, as are the atoms at its second interface, 14.0 Å away through the Cu and 8.9 Å on the other side. The perfect crystal's cell has 108 sites, and meshes that are about as dense. A learned potential proposed the defect's forms and the hops between them, some of several atoms at once, from 4.5 Å into the Cu, where heights are negative, to 1.0 Å beyond the interface. The guest wasn't tried on the sites of the TiN or inside that, where it may lie lower. An optimiser of ours then relaxed on r²SCAN's forces the forms that might be lowest, and the forms and saddles of the lowest routes, aiming at 0.03 eV/Å, on 6 k-points and with a Gaussian smearing of 0.25 eV. It passed by those of the host's hops that the potential, corrected by the case's DFT results, put about 0.3 eV or more under their route's top. For some lesser hop it found only a path that stays under the route's top, and no saddle. Hops in which atoms pass from site to site in a ring round the cell were left out. Each relaxed hop was traced from end to end, in steps that move no atom by more than about 1 Å, so a short one may have no points but its ends and its top. No frequencies were calculated. Each energy is a single point on 36 k-points, with a search for lower electronic states, extrapolated from a smearing of 0.15 eV. There the program solves a few k-points and interpolates to the rest, and the search's trials take a coarser mesh. The other methods are such single points on r²SCAN's deciding structures, on 36 k-points, scaled to their own volume of Cu: PBEsol (480 eV, lengths × 0.9964) and RPBE (480 eV, lengths × 1.0269). Lengths, charges and moments are r²SCAN's. A route is a chain of hops that carries Re on without end, at least partly along the named direction, and its migration barrier is its highest point over that defect's lowest form. A guest and its vacancy or extra atom travel together, within about half the cell's width, so routes on which they part are left out. Each activation energy counts from the lowest state in its own cell, so where the interface binds the mover it can have a higher one than the crystal and still carry more. An activation energy adds the cost of forming that defect from the lowest state of Re in the same cell, with the host's atoms taken from or given to the perfect crystal.", "known_errors": "In random cases without a gap, a second search, twice as hard and on another potential, changed the easiest direction's value by 0.03 eV on average (2% of the mean value), and by over 0.1 eV in 4 of 32, and the other direction's by 0.02 eV on average (1% of the mean value), and by over 0.1 eV in 3 of 32. In tests, mostly of metals' grain boundaries, a new search in a cell of about twice the area changed the easiest direction's value by 0.15 eV on average (8% of the mean value), and by over 0.1 eV in 7 of 12, and the other direction's by 0.13 eV on average (6% of the mean value), and by over 0.1 eV in 3 of 11. One ordered boundary or interface at 0 K isn't a real one, which is more disordered and has many routes.", "lab_check": "This sort missed its lab check, of activation energies along wires' interfaces. Differences between liners or caps were off by 0.39 eV, or 128% of their measured size. Real liners and caps are often amorphous, and ours are crystals.", "clean_interface": {"method": "r²SCAN", "surface_cells_of_wire_and_partner": [4, 3], "angle_between_their_shortest_lattice_vectors_deg": 30.0, "wire_strain_percent": 0, "partner_principal_strains_percent": [-2.4, -2.4], "wire_thickness_A": 14.0, "partner_thickness_A": 8.9, "wire_atoms_in_a_full_layer": 12, "wire_atoms_added_at_the_interface": 0, "wires_outer_layers": [{"atoms": 12, "spacing_from_the_partners_first_layer_A": 1.69}], "pairs_across_the_interface": {"Cu-N": {"shortest_A": 1.9, "within_2.44_A": {"pairs_per_nm2": 31.6, "mean_A": 2.13}}, "Cu-Ti": {"shortest_A": 2.81, "within_3.5_A": {"pairs_per_nm2": 27.1, "mean_A": 3.06}}}, "work_of_separation_J_m2": 2.07, "work_of_parting_one_layer_within_the_wire_J_m2": 3.47, "found_by": "learned potentials' searches over translations and the number of the wire's atoms, with the lowest forms relaxed in r²SCAN. The orientation and termination were chosen, and the interface was kept sharp."}, "doubts": ["Some of these results are doubtful; see the notes after them."], "in_the_perfect_crystal": [{"defect": "Re on a site", "searched": {"PET-MAD": {"starts": 5, "forms": 1}, "r²SCAN": {"forms": 1}}, "forms": [{"form": "A", "Re": {"neighbours_A": {"Cu": [2.56, 2.56, 2.56, 2.56, 2.56, 2.56, 2.56, 2.56, 2.56, 2.56, 2.56, 2.56]}, "next_atom_beyond_those_A": 3.58, "Voronoi_volume_A3": 11.8, "from_the_nearest_Cu_site_A": 0.0, "Bader_charge_e": 0.0, "moment_muB": 0.0}, "over_the_lowest_form_eV": {"r²SCAN": 0.0}}], "lowest_form_over_the_lowest_state_of_Re_here_eV": {"r²SCAN": 0.0, "PBEsol": 0.0, "RPBE": 0.0}}, {"defect": "Re in place of Cu, with one Cu vacancy", "searched": {"PET-MAD": {"starts": 20, "forms": 6, "paths": 9}, "r²SCAN": {"forms": 6, "paths": 1}}, "forms": [{"form": "A", "Re": {"neighbours_A": {"Cu": [2.55, 2.55, 2.55, 2.55, 2.55, 2.55, 2.55, 2.55, 2.56, 2.56, 2.56, 2.56]}, "next_atom_beyond_those_A": 3.58, "Voronoi_volume_A3": 11.8, "from_the_nearest_Cu_site_A": 0.01, "Bader_charge_e": -0.01, "moment_muB": 0.0}, "emptiest_Cu_site_before_it_was_emptied": {"neighbours_A": {"Cu": [2.53, 2.53, 2.53, 2.53, 2.53, 2.53, 2.53, 2.53, 2.53, 2.53, 2.53, 2.53]}, "next_atom_beyond_those_A": 3.58, "Voronoi_volume_A3": 11.4}, "nearest_atom_to_that_site_now_A": 2.49, "Re_to_that_A": 3.57, "over_the_lowest_form_eV": {"r²SCAN": 0.0}}, {"form": "B", "Re": {"neighbours_A": {"Cu": [2.55, 2.55, 2.56, 2.56, 2.56, 2.56, 2.56, 2.56, 2.56, 2.56, 2.56, 2.56]}, "next_atom_beyond_those_A": 3.57, "Voronoi_volume_A3": 11.8, "from_the_nearest_Cu_site_A": 0.01, "Bader_charge_e": -0.0, "moment_muB": 0.0}, "emptiest_Cu_site_before_it_was_emptied": {"neighbours_A": {"Cu": [2.53, 2.53, 2.53, 2.53, 2.53, 2.53, 2.53, 2.53, 2.53, 2.53, 2.53, 2.53]}, "next_atom_beyond_those_A": 3.58, "Voronoi_volume_A3": 11.4}, "nearest_atom_to_that_site_now_A": 2.49, "Re_to_that_A": 5.65, "over_the_lowest_form_eV": {"r²SCAN": 0.07}}, {"form": "C", "Re": {"neighbours_A": {"Cu": [2.52, 2.52, 2.52, 2.52, 2.55, 2.55, 2.58, 2.58, 2.58, 2.58, 2.58]}, "next_atom_beyond_those_A": 3.5, "Voronoi_volume_A3": 12.7, "from_the_nearest_Cu_site_A": 0.07, "Bader_charge_e": 0.03, "moment_muB": 0.0}, "emptiest_Cu_site_before_it_was_emptied": {"neighbours_A": {"Cu": [2.53, 2.53, 2.53, 2.53, 2.53, 2.53, 2.53, 2.53, 2.53, 2.53, 2.53, 2.53]}, "next_atom_beyond_those_A": 3.58, "Voronoi_volume_A3": 11.4}, "nearest_atom_to_that_site_now_A": 2.46, "Re_to_that_A": 2.46, "over_the_lowest_form_eV": {"r²SCAN": 0.14}}], "lowest_form_over_the_lowest_state_of_Re_here_eV": {"r²SCAN": 1.13, "PBEsol": 1.23, "RPBE": 0.98}, "main_hops": [{"hop": 1, "between_forms": ["C", "C"], "atoms_that_move_A": [["Re", 2.4]], "Re_at_the_top": {"neighbours_A": {"Cu": [2.42, 2.42, 2.42, 2.42, 2.71, 2.72, 2.72, 2.72]}, "next_atom_beyond_those_A": 3.28, "Voronoi_volume_A3": 14.8, "Bader_charge_e": 0.11, "moment_muB": 1.22}, "top_over_its_two_ends_eV": {"r²SCAN": [1.23, 1.23]}, "top_over_the_lowest_form_eV": {"r²SCAN": 1.37}}], "lowest_route_in_any_direction": {"hops_in_a_repeat": 5, "repeat_A": 2.53, "highest_hop": 1, "migration_barrier_eV": {"r²SCAN": 1.37, "PBEsol": 1.4, "RPBE": 1.36}}}, {"defect": "Re as an interstitial, or on a site beside an interstitial Cu atom", "not_calculated": "The learned potential put this defect's forms, and any routes that it found, over 1 eV above another's."}], "at_the_interface": [{"defect": "Re on a site", "searched": {"PET-MAD": {"starts": 20, "forms": 4}, "r²SCAN": {"forms": 1}}, "forms": [{"form": "A", "Re": {"height_A": -0.26, "neighbours_A": {"N": [1.99, 2.0, 2.08]}, "next_atom_beyond_those_A": 2.57, "Voronoi_volume_A3": 11.0, "from_the_nearest_Cu_site_A": 0.88, "Bader_charge_e": 0.89, "moment_muB": 0.0}, "over_the_lowest_form_eV": {"r²SCAN": 0.0}}], "lowest_form_over_the_lowest_state_of_Re_here_eV": {"r²SCAN": 0.0, "PBEsol": 0.0, "RPBE": 0.0}}, {"defect": "Re in place of Cu, with one Cu vacancy", "searched": {"PET-MAD": {"starts": 96, "forms": 74, "paths": 181}, "r²SCAN": {"forms": 10, "paths": 5, "further_tops_looked_at": 11}}, "forms": [{"form": "A", "Re": {"height_A": -0.24, "neighbours_A": {"N": [1.94, 1.98, 2.05]}, "next_atom_beyond_those_A": 2.54, "Voronoi_volume_A3": 11.7, "from_the_nearest_Cu_site_A": 0.89, "Bader_charge_e": 1.01, "moment_muB": 0.0}, "emptiest_Cu_site_before_it_was_emptied": {"height_A": -0.81, "neighbours_A": {"N": [2.17, 2.18]}, "next_atom_beyond_those_A": 2.51, "Voronoi_volume_A3": 10.9}, "nearest_atom_to_that_site_now_A": 2.07, "Re_to_that_A": 2.37, "over_the_lowest_form_eV": {"r²SCAN": 0.0}}, {"form": "B", "Re": {"height_A": -0.25, "neighbours_A": {"N": [1.94, 1.98, 2.06]}, "next_atom_beyond_those_A": 2.54, "Voronoi_volume_A3": 11.8, "from_the_nearest_Cu_site_A": 0.87, "Bader_charge_e": 1.01, "moment_muB": 0.0}, "emptiest_Cu_site_before_it_was_emptied": {"height_A": -0.81, "neighbours_A": {"N": [2.17, 2.18]}, "next_atom_beyond_those_A": 2.51, "Voronoi_volume_A3": 10.9}, "nearest_atom_to_that_site_now_A": 2.12, "Re_to_that_A": 2.36, "over_the_lowest_form_eV": {"r²SCAN": 0.06}}, {"form": "C", "Re": {"height_A": -0.56, "neighbours_A": {"N": [2.1, 2.11, 2.12]}, "next_atom_beyond_those_A": 2.55, "Voronoi_volume_A3": 11.3, "from_the_nearest_Cu_site_A": 0.76, "Bader_charge_e": 0.94, "moment_muB": 1.15}, "emptiest_Cu_site_before_it_was_emptied": {"height_A": -0.96, "neighbours_A": {"N": [1.9], "Cu": [2.44, 2.44, 2.44, 2.51, 2.51, 2.51, 2.56, 2.56, 2.56]}, "next_atom_beyond_those_A": 3.3, "Voronoi_volume_A3": 10.6}, "nearest_atom_to_that_site_now_A": 1.74, "Re_to_that_A": 1.83, "over_the_lowest_form_eV": {"r²SCAN": 1.03}}], "main_hops": [{"hop": 1, "between_forms": ["one that isn't listed", "one that isn't listed"], "atoms_that_move_A": [["Cu", 2.36], ["Cu", 2.13]], "Cu_at_the_top": {"height_A": -0.95, "neighbours_A": {"N": [1.88]}, "next_atom_beyond_those_A": 2.28, "Voronoi_volume_A3": 13.9, "Bader_charge_e": 0.31, "moment_muB": 0.0}, "top_over_the_lowest_form_eV": {"r²SCAN": 1.99}}, {"hop": 2, "between_forms": ["C", "B"], "atoms_that_move_A": [["Cu", 2.92], ["Re", 1.88]], "Re_at_the_top": {"height_A": -0.67, "neighbours_A": {"N": [1.96, 2.13]}, "next_atom_beyond_those_A": 2.38, "Voronoi_volume_A3": 13.3, "Bader_charge_e": 0.88, "moment_muB": 1.78}, "top_over_its_two_ends_eV": {"r²SCAN": [1.03, 2.0]}, "top_over_the_lowest_form_eV": {"r²SCAN": 2.06}}], "lowest_route_along_[-101]": {"hops_in_a_repeat": 10, "repeat_A": {"[-101]": 5.06, "[1-21]": 0.0}, "highest_hop": 2, "migration_barrier_eV": {"r²SCAN": 2.06, "PBEsol": 2.27, "RPBE": 2.23}}, "lowest_route_along_[1-21]": {"hops_in_a_repeat": 10, "repeat_A": {"[-101]": 2.53, "[1-21]": 4.38}, "highest_hop": 2, "migration_barrier_eV": {"r²SCAN": 2.06, "PBEsol": 2.27, "RPBE": 2.23}}}, {"defect": "Re as an interstitial, or on a site beside an interstitial Cu atom", "not_calculated": "The learned potential put this defect's forms, and any routes that it found, over 1 eV above another's."}], "result": {"in the perfect crystal": {"carried_in_r²SCAN_by": "Re in place of Cu, with one Cu vacancy", "activation_energy_eV": {"r²SCAN": 2.51, "PBEsol": 2.63, "RPBE": 2.33}}, "along [-101]": {"carried_in_r²SCAN_by": "Re in place of Cu, with one Cu vacancy", "activation_energy_eV": {"r²SCAN": 2.25, "PBEsol": 2.6, "RPBE": 2.36}}, "along [1-21]": {"carried_in_r²SCAN_by": "Re in place of Cu, with one Cu vacancy", "activation_energy_eV": {"r²SCAN": 2.25, "PBEsol": 2.6, "RPBE": 2.36}}, "segregation_energy_eV_negative_if_bound": {"r²SCAN": -0.82, "PBEsol": -1.09, "RPBE": -1.15}, "easiest_top_over_the_lowest_state_in_the_perfect_crystal_eV": {"r²SCAN": 1.43, "PBEsol": 1.51, "RPBE": 1.21}, "easiest_direction_less_the_perfect_crystal_eV": {"r²SCAN": -0.26, "PBEsol": -0.03, "RPBE": 0.03}, "agreement": "In r²SCAN the activation energy is lower along the interface. In PBEsol and RPBE the difference is within 0.05 eV of zero. They span 0.29 eV, or 112% of the largest.", "with_the_segregation_energy_counted": {"about": "That difference plus the segregation energy is the change in the activation energy of the flux of Re, while it's dilute and in equilibrium with the perfect crystal. A strongly bound one soon fills its sites, and then gains less.", "easiest_direction_less_the_perfect_crystal_eV": {"r²SCAN": -1.08, "PBEsol": -1.12, "RPBE": -1.12}, "agreement": "The methods agree on the sign. In r²SCAN, PBEsol and RPBE that flux has a lower activation energy along the interface. They span 0.04 eV, or 4% of the largest."}, "log10_rates": {"about": "The common logarithm of (kT/h) exp(−E/kT), per second, with that activation energy as E. The prefactor is assumed, and entropies and correlation are left out, so it may be off by a few powers of ten.", "at_100_C": {"easiest direction": {"r²SCAN": -17.5, "PBEsol": -22.2, "RPBE": -19.0, "spread": 4.7}, "perfect crystal": {"r²SCAN": -21.0, "PBEsol": -22.6, "RPBE": -18.6, "spread": 4.0}}, "at_400_C": {"easiest direction": {"r²SCAN": -3.7, "PBEsol": -6.3, "RPBE": -4.5, "spread": 2.6}, "perfect crystal": {"r²SCAN": -5.6, "PBEsol": -6.5, "RPBE": -4.3, "spread": 2.2}}}}, "structures": {"of": "Re in place of Cu, with one Cu vacancy, at the interface, relaxed in r²SCAN", "cell_A": [[7.5849, 4.3791, 0.0], [-7.5849, 4.3791, 0.0], [0.0, 0.0, 22.9093]], "interface_at_z_A": 11.45, "symbols": "Ti Ti Ti N N N Ti Ti Ti N N N Ti Ti Ti N N N Cu Cu Cu Cu Cu Cu Cu Cu Cu Cu Cu Cu N N N Ti Ti Ti N N N Ti Ti Ti N N N N N N Ti Ti Ti N N N Ti Ti Ti N N N N N N Ti Ti Ti N N N Ti Ti Ti N N N Cu Cu Cu Cu Cu Cu Cu Cu Cu Cu Cu Cu Cu Cu Cu Cu Cu Cu Cu Cu Cu Cu Cu Cu Cu Cu Cu Cu Cu Cu Cu Cu Cu Cu Cu Cu Cu Cu Cu Cu Cu Cu Cu Cu Cu Cu Cu Cu Cu Cu Cu Cu Cu Cu Cu Cu Cu Cu Cu Cu Cu Cu Cu Cu Cu Cu Cu Cu Cu Cu Re", "lowest_form_A": [[1.69, 2.92, 18.44], [1.68, 0.01, 18.44], [4.21, 1.46, 18.44], [-0.0, 2.92, 19.38], [5.05, 0.01, 19.52], [2.52, 1.47, 19.52], [-0.84, 7.3, 18.44], [-0.85, 4.39, 18.44], [1.68, 5.84, 18.44], [-2.53, 7.3, 19.38], [2.52, 4.38, 19.52], [-0.0, 5.84, 19.52], [4.22, 7.3, 18.44], [4.21, 4.39, 18.44], [6.73, 5.84, 18.44], [2.52, 7.3, 19.38], [7.58, 4.38, 19.52], [5.05, 5.84, 19.52], [-0.0, 2.92, 21.28], [1.27, 0.71, 21.13], [3.8, 0.76, 21.13], [2.5, 2.93, 21.13], [-2.53, 7.3, 21.28], [-1.26, 5.09, 21.13], [1.27, 5.14, 21.13], [-0.03, 7.31, 21.13], [2.52, 7.3, 21.28], [3.8, 5.09, 21.13], [6.33, 5.14, 21.13], [5.03, 7.31, 21.13], [0.08, 2.94, 12.22], [5.09, 0.01, 12.3], [2.62, 1.42, 12.25], [3.39, 0.05, 13.37], [0.88, 1.45, 13.38], [3.44, 2.94, 13.43], [1.7, 0.0, 14.68], [4.25, 1.47, 14.69], [1.71, 2.94, 14.66], [2.54, 1.47, 15.92], [0.03, 2.93, 15.9], [5.08, 0.01, 15.88], [0.85, 1.47, 17.12], [3.38, 2.93, 17.13], [3.38, 0.01, 17.11], [-2.5, 7.33, 12.39], [2.58, 4.42, 12.22], [0.03, 5.86, 12.3], [0.87, 4.44, 13.32], [-1.65, 5.85, 13.29], [0.88, 7.32, 13.28], [-0.81, 4.4, 14.65], [1.7, 5.86, 14.66], [-0.82, 7.31, 14.67], [0.02, 5.85, 15.88], [-2.52, 7.31, 15.9], [2.54, 4.39, 15.9], [-1.67, 5.85, 17.11], [0.85, 7.31, 17.11], [0.85, 4.39, 17.12], [2.57, 7.32, 12.37], [7.6, 4.42, 12.32], [5.11, 5.84, 12.29], [5.94, 4.4, 13.36], [3.38, 5.81, 13.32], [6.01, 7.31, 13.27], [4.24, 4.4, 14.68], [6.77, 5.86, 14.66], [4.26, 7.31, 14.66], [5.08, 5.85, 15.89], [2.54, 7.31, 15.89], [7.62, 4.4, 15.89], [3.38, 5.85, 17.11], [5.91, 7.31, 17.11], [5.91, 4.39, 17.11], [1.19, 2.16, 0.32], [2.46, -0.01, 0.32], [4.98, -0.02, 0.27], [3.71, 2.17, 0.3], [2.38, 1.42, 2.37], [1.12, 3.6, 2.37], [-1.41, 3.6, 2.36], [-0.15, 1.41, 2.36], [1.05, 0.66, 4.43], [-0.21, 2.85, 4.42], [2.32, 2.85, 4.43], [3.58, 0.66, 4.42], [2.24, -0.08, 6.5], [0.99, 2.1, 6.5], [3.5, 2.09, 6.49], [4.76, -0.1, 6.45], [0.95, 3.56, 8.65], [2.12, 1.37, 8.63], [-0.38, 1.32, 8.47], [-1.64, 3.54, 8.46], [3.32, 0.62, 10.55], [0.68, 0.46, 10.51], [-0.54, 2.74, 10.38], [-1.33, 6.53, 0.32], [-0.07, 4.37, 0.32], [2.45, 4.36, 0.27], [1.18, 6.55, 0.31], [-0.14, 5.79, 2.38], [-1.41, 7.98, 2.36], [-3.94, 7.98, 2.37], [-2.67, 5.79, 2.36], [-1.47, 5.03, 4.43], [-2.74, 7.22, 4.43], [-0.21, 7.22, 4.42], [1.06, 5.03, 4.43], [-0.26, 4.28, 6.5], [-1.54, 6.47, 6.49], [0.98, 6.46, 6.46], [2.25, 4.27, 6.5], [-1.56, 7.88, 8.59], [-0.34, 5.67, 8.57], [-2.89, 5.72, 8.52], [-4.16, 7.88, 8.58], [-0.32, 6.91, 10.66], [-1.75, 4.91, 10.55], [-2.91, 7.14, 10.53], [3.72, 6.54, 0.32], [4.99, 4.37, 0.32], [7.51, 4.36, 0.27], [6.23, 6.55, 0.31], [4.91, 5.79, 2.37], [3.65, 7.98, 2.36], [1.12, 7.98, 2.36], [2.38, 5.79, 2.37], [3.58, 5.03, 4.44], [2.32, 7.23, 4.42], [4.84, 7.23, 4.41], [6.1, 5.03, 4.42], [4.78, 4.27, 6.52], [3.52, 6.47, 6.48], [6.03, 6.47, 6.45], [7.31, 4.27, 6.46], [3.46, 7.91, 8.55], [4.71, 5.72, 8.56], [2.16, 5.73, 8.49], [0.92, 7.86, 8.51], [4.61, 7.12, 10.7], [5.83, 4.93, 10.62], [3.3, 4.97, 10.47], [2.15, 7.16, 10.51], [1.86, 2.87, 11.21]], "top_of_the_easiest_route_A": [[1.69, 2.92, 18.44], [1.68, 0.01, 18.44], [4.21, 1.46, 18.44], [-0.0, 2.92, 19.38], [5.05, 0.01, 19.52], [2.52, 1.47, 19.52], [-0.84, 7.3, 18.44], [-0.85, 4.39, 18.44], [1.68, 5.84, 18.44], [-2.53, 7.3, 19.38], [2.52, 4.38, 19.52], [-0.0, 5.84, 19.52], [4.22, 7.3, 18.44], [4.21, 4.39, 18.44], [6.73, 5.84, 18.44], [2.52, 7.3, 19.38], [7.58, 4.38, 19.52], [5.05, 5.84, 19.52], [-0.0, 2.92, 21.28], [1.27, 0.71, 21.13], [3.8, 0.76, 21.13], [2.5, 2.93, 21.13], [-2.53, 7.3, 21.28], [-1.26, 5.09, 21.13], [1.27, 5.14, 21.13], [-0.03, 7.31, 21.13], [2.52, 7.3, 21.28], [3.8, 5.09, 21.13], [6.33, 5.14, 21.13], [5.03, 7.31, 21.13], [-0.01, 2.9, 12.38], [5.07, -0.03, 12.29], [2.48, 1.46, 12.25], [3.39, -0.04, 13.32], [0.83, 1.44, 13.37], [3.32, 2.94, 13.44], [1.68, 0.0, 14.66], [4.19, 1.45, 14.66], [1.66, 2.92, 14.68], [2.52, 1.45, 15.9], [-0.01, 2.92, 15.88], [5.03, 0.01, 15.89], [0.83, 1.46, 17.11], [3.36, 2.92, 17.12], [3.36, 0.0, 17.12], [-2.63, 7.24, 12.25], [2.52, 4.38, 12.28], [-0.02, 5.85, 12.28], [0.84, 4.38, 13.29], [-1.7, 5.79, 13.35], [0.82, 7.29, 13.36], [-0.86, 4.37, 14.66], [1.67, 5.83, 14.66], [-0.87, 7.29, 14.65], [-0.02, 5.84, 15.88], [-2.54, 7.29, 15.89], [2.51, 4.38, 15.89], [-1.7, 5.84, 17.12], [0.83, 7.3, 17.12], [0.83, 4.38, 17.12], [2.51, 7.3, 12.38], [7.58, 4.35, 12.26], [5.04, 5.81, 12.29], [5.86, 4.34, 13.31], [3.35, 5.82, 13.33], [5.89, 7.27, 13.35], [4.2, 4.38, 14.66], [6.72, 5.81, 14.65], [4.2, 7.29, 14.66], [5.03, 5.82, 15.88], [2.51, 7.3, 15.89], [7.56, 4.37, 15.88], [3.36, 5.84, 17.12], [5.89, 7.3, 17.11], [5.89, 4.38, 17.12], [1.3, 2.22, 0.31], [2.56, 0.05, 0.31], [5.08, 0.04, 0.27], [3.81, 2.23, 0.32], [2.59, 1.53, 2.37], [1.32, 3.71, 2.37], [-1.22, 3.72, 2.37], [0.05, 1.52, 2.36], [1.36, 0.83, 4.4], [0.08, 3.02, 4.43], [2.62, 3.02, 4.43], [3.89, 0.83, 4.43], [2.65, 0.12, 6.45], [1.37, 2.32, 6.47], [3.92, 2.32, 6.51], [5.18, 0.14, 6.5], [1.45, 3.78, 8.56], [2.64, 1.59, 8.51], [0.13, 1.62, 8.54], [-1.12, 3.83, 8.56], [5.6, 3.36, 10.45], [1.38, 0.91, 10.55], [0.19, 3.14, 10.5], [-1.23, 6.59, 0.31], [0.03, 4.42, 0.31], [2.55, 4.41, 0.27], [1.27, 6.6, 0.32], [0.06, 5.9, 2.38], [-1.2, 8.09, 2.37], [-3.74, 8.1, 2.37], [-2.47, 5.9, 2.37], [-1.17, 5.2, 4.44], [-2.43, 7.4, 4.44], [0.09, 7.39, 4.42], [1.35, 5.2, 4.44], [0.12, 4.5, 6.51], [-1.14, 6.68, 6.5], [1.38, 6.68, 6.5], [2.66, 4.5, 6.5], [-1.04, 8.22, 8.44], [0.17, 5.98, 8.62], [-2.42, 6.0, 8.64], [-3.65, 8.16, 8.62], [0.34, 7.44, 10.66], [1.5, 5.16, 10.67], [-1.11, 5.36, 10.66], [3.82, 6.59, 0.32], [5.09, 4.43, 0.31], [7.61, 4.41, 0.27], [6.33, 6.6, 0.32], [5.11, 5.9, 2.38], [3.85, 8.1, 2.37], [1.32, 8.09, 2.36], [2.58, 5.9, 2.37], [3.88, 5.2, 4.44], [2.62, 7.38, 4.42], [5.14, 7.4, 4.44], [6.41, 5.21, 4.43], [5.17, 4.52, 6.5], [3.91, 6.69, 6.51], [6.43, 6.69, 6.51], [7.72, 4.51, 6.44], [3.94, 8.2, 8.54], [5.21, 6.01, 8.65], [2.68, 5.97, 8.57], [1.43, 8.17, 8.52], [5.18, 7.65, 10.62], [6.51, 5.48, 10.79], [3.96, 5.24, 10.66], [2.75, 7.47, 10.5], [3.55, 2.2, 10.78]]}, "notes_on_the_results": {"doubts": ["For Re on a site, at the interface: in its lowest form the two sides have sheared by 0.5 Å, which one defect couldn't do to a wide interface, so its energy depends on the cell's coverage.", "For Re in place of Cu, with one Cu vacancy, at the interface: in this narrow cell it can travel through its periodic image, by a closed row of displaced atoms or by leaving a part of itself behind, which is no lone defect's route. Such forms, and the hops whose proposed paths do so, were set aside. ", "For Re in place of Cu, with one Cu vacancy, at the interface: in its lowest form the two sides have sheared by 0.4 Å, which one defect couldn't do to a wide interface, so its energy depends on the cell's coverage."]}, "run_times": ["search for forms and paths on the learned potential PET-MAD, 21 runs (107 to 147 atoms): 1 to 2,658 s each on 8 vCPUs (AMD EPYC, AMD EPYC 9755, Intel Xeon).", "search for forms and paths on the learned potential PET-MAD, 3 runs (146 to 148 atoms): 1,803 to 8,011 s each on 16 vCPUs (AMD EPYC 9755).", "force constants on the learned potential PET-MAD, from which DFT's optimiser starts, 14 runs (146 to 147 atoms): 62 to 206 s each on 8 vCPUs (AMD EPYC 9755).", "r²SCAN relaxations of forms, paths and saddles in the DFT code, 20 runs (146 to 147 atoms): 17 to 643 s each on one H100.", "r²SCAN single point, with a search for lower electronic states, in the DFT code, 13 runs (107 to 147 atoms): 33 to 53 s each on one H100.", "PBEsol stresses of the perfect crystal, for its lattice, in the DFT code (1 atoms): 4 s on 16 vCPUs (AMD EPYC).", "PBEsol single point, with a search for lower electronic states, in the DFT code, 9 runs (107 to 147 atoms): 24 to 49 s each on one H100.", "RPBE stresses of the perfect crystal, for its lattice, in the DFT code (1 atoms): 5 s on 16 vCPUs (AMD EPYC).", "RPBE single point, with a search for lower electronic states, in the DFT code, 9 runs (107 to 147 atoms): 26 to 53 s each on one H100.", "r²SCAN relaxations of forms, paths and saddles in the DFT code, 7 runs (107 to 108 atoms): 451 to 1,151 s each on 16 vCPUs (AMD EPYC 9755, Intel Xeon 6975P-C)."]}